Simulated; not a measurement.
{"formula": "LiAg4F5", "space_group": "I4", "property": "effective masses", "method": {"name": "r²SCAN without spin–orbit coupling or phonons, as the bare bands' conductivity masses, averaged over each edge's carriers at 300 K", "program": "The DFT code and BoltzTraP2 26.3.1"}, "notes": ["A carrier's mass is the harmonic mean over directions.", "The distance to the next band is the least at one k-point, among the states within 0.1 eV of the edge.", "Coordinates of k are in the reciprocal axes of the conventional cell.", "The remaining notes are on the crystal's structure and ground state.", "r²SCAN puts Cu's and Ag's filled d levels too high, so such a compound's gap is typically 1 to 2 eV too narrow, and can close."], "caution": "Some of these results are doubtful; see the notes after them.", "values": {"electron_mass_mₑ": 0.66, "electron_masses_by_direction_mₑ": {"in the ab plane": 0.54, "along c": 1.2}, "electron_density_of_states_mass_mₑ": 0.7, "effective_density_of_conduction_states_at_300_K_per_cm3": 1.5e+19, "conduction_bottom_at": "Γ", "distance_to_the_next_conduction_band_eV": "over 5", "hole_mass_mₑ": 3.7, "hole_masses_by_direction_mₑ": {"in the ab plane": 2.5, "along c": 34}, "hole_density_of_states_mass_mₑ": 16, "effective_density_of_valence_states_at_300_K_per_cm3": 1.6e+21, "valence_top_at": "zone-boundary point k = (0.5, 0, 0.5)", "distance_to_the_next_valence_band_eV": 0.0}, "structure": {"cell": {"a": 7.391, "c": 4.676}, "sites": [["Li", "2a", 0, 0, 0], ["Ag", "8c", 0.0498, 0.32, 0.5333], ["F", "2a", 0, 0, 0.5775], ["F", "8c", 0.1355, 0.2314, 0.0414]], "relaxed_in": "r²SCAN", "starting_structure": "a calculated one from the Alexandria database"}, "ground_state": {"method": "r²SCAN", "program": "dft", "energy_above_hull_meV_per_atom": 20, "magnetic_order": "none"}, "notes_on_the_results": {"notes": ["Electrons, whose edge lies at Γ: 0.54 mₑ in the ab plane and 1.19 along c, with a harmonic mean of 0.66. Their density-of-states mass, with all bands and valleys, is 0.70 mₑ. At the edge's own wavevector, the next band lies 6.40 eV higher. Among the states within 0.1 eV of the edge, that vertical distance falls to about 5.81 eV.", "The gap of these bands, 0.64 eV, is well under HSE06's with spin–orbit coupling, 1.65, so their edges may be other states than the real ones, or have other shapes."], "on_the_method": {"known_error": "We have no test on bands as narrow as its holes', whose masses depend strongly on the functional, and whose real carriers often hop as small polarons."}}, "run_times": {"this_property": ["r²SCAN single point with band energies (10 atoms, 180 k-points, bands at 60 k-points): 10 s on 4 vCPUs (AMD EPYC).", "r²SCAN single point with band energies, 4 runs (10 atoms, 180 k-points): from 10 s (bands at 263 k-points) to 19 s (bands at 320 k-points) on 16 vCPUs, summing to 58 s.", "BoltzTraP2, band interpolation and Boltzmann transport (10 atoms, 7 bands, 584 irreducible k-points): 9 s on 4 vCPUs (AMD EPYC).", "Together these used 17 vCPU-minutes."]}}